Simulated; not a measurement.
{"formula": "Ti5Ga4", "space_group": "P6_3/mcm", "property": "Raman spectrum", "method": {"name": "harmonic modes at Γ, from force constants by displacements in r²SCAN", "program": "The DFT code, with our own scripts for the modes and their symmetries", "known_error": "In our tests on 8 metals, half of 23 measured Raman lines were met within 2.1%, but three were 13 to 15% off."}, "notes": ["The lines' areas aren't calculated.", "Scattering by magnons is left out.", "The k-points can move a metal's low modes far: in our tests a denser mesh raised one by half in one metal, and made a large imaginary one real in another.", "The remaining notes are on the crystal's structure and ground state.", "r²SCAN can give a metal moments that are too large, or that the real one lacks, and can choose the wrong order."], "caution": "Some of these results are doubtful; see the notes after them.", "structure": {"cell": {"a": 7.831, "c": 5.423}, "sites": [["Ti", "4d", "1/3", "2/3", 0], ["Ti", "6g", 0.2807, 0, 0.25], ["Ga", "2b", 0, 0, 0], ["Ga", "6g", 0.6196, 0, 0.25]], "relaxed_in": "r²SCAN", "starting_structure": "a measured one from the Crystallography Open Database"}, "values": {"lines_allowed_by_symmetry": 10, "strongest_line_cm-1": null, "strongest_line_percent_of_area": null, "strongest_line_efficiency_1e-9_per_cm_per_sr": null, "total_efficiency_1e-9_per_cm_per_sr": null, "lines": [{"frequency_cm-1": 47, "symmetry": "E1g", "kinetic_energy_and_motion": "Ga 65%, Ti 35%"}, {"frequency_cm-1": 101, "symmetry": "E2g", "kinetic_energy_and_motion": "Ga 53%, Ti 47%"}, {"frequency_cm-1": 142, "symmetry": "A1g", "kinetic_energy_and_motion": "Ga 67%, Ti 33%"}, {"frequency_cm-1": 153, "symmetry": "E2g", "kinetic_energy_and_motion": "Ga 60%, Ti 40%"}, {"frequency_cm-1": 196, "symmetry": "E1g", "kinetic_energy_and_motion": "Ti 97%"}, {"frequency_cm-1": 219, "symmetry": "E2g", "kinetic_energy_and_motion": "Ti 57%, Ga 43%"}, {"frequency_cm-1": 223, "symmetry": "E2g", "kinetic_energy_and_motion": "Ti 80%, Ga 20%"}, {"frequency_cm-1": 229, "symmetry": "E1g", "kinetic_energy_and_motion": "Ti 68%, Ga 32%"}, {"frequency_cm-1": 258, "symmetry": "A1g", "kinetic_energy_and_motion": "Ti 67%, Ga 33%"}, {"frequency_cm-1": 272, "symmetry": "E2g", "kinetic_energy_and_motion": "Ti 76%, Ga 24%"}], "optical_modes_by_where_symmetry_allows_them": {"Raman": "2A1g + 3E1g + 5E2g", "infrared": "3A2u + 5E1u", "neither Raman nor infrared": "3A2g + B1g + 4B1u + 2B2g + 2B2u + 4E2u"}}, "ground_state": {"method": "r²SCAN", "program": "dft", "energy_above_hull_meV_per_atom": 18, "magnetic_order": "ferromagnetic", "kind_of_order_is_decided_in_this_method": false}, "notes_on_the_results": {"notes": ["In r²SCAN the crystal has no gap, so any laser would be in resonance.", "Its harmonic spectrum, by frozen waves, has a mode of 45i cm⁻¹ at M, so the crystal may distort at 0 K, and all of this is for the undistorted structure. r²SCAN can invent an imaginary mode in a magnetic metal: in our test it gave a stable ferromagnet (hcp Co) a large one, in two programs.", "The remaining notes are on the crystal's structure and ground state.", "The magnetic order is undecided, since the lowest states are too close to rank with confidence."]}, "run_times": {"this_property": ["r²SCAN finite-difference Γ-point phonons with their ground state (18 atoms, 441 k-points, spin-polarised): 14 min on 16 vCPUs (AMD EPYC)."]}}